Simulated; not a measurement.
{"stack_from_the_bottom_up": "Rh(111) | Mo-terminated Mo3Si(001)", "subject": "The electrical resistance and the adhesion of a clean, sharp join of two conductors, as at the floor of a via in a chip's wiring.", "series": ["Sharp joins with Rh(111) (what changes is the other conductor, and with it the match of the lattices)", "Sharp joins with Mo-terminated Mo3Si(001) (what changes is the other conductor, and with it the match of the lattices)"], "method": {"structure": "Plane-wave PAW r²SCAN in our DFT code, at 0 K, with a smooth cutoff centred on 450 eV and no spin–orbit coupling. The slab has 139 atoms and 95 Å², with vacuum beyond it and a dipole correction. Its crystals share one plane lattice, at which each bulk was relaxed along the normal. Each lead's outer planes keep that bulk's spacing, and the upper ones move as one block. The rest was relaxed with 10 k-points in the plane and 0.2 eV of Gaussian smearing, without spin.", "search": "The learned potentials PET-MAD-XS and PET-MAD proposed forms, in 720 relaxations and short anneals. Those varied each crystal's translation and twin, and the number of each lead's atoms at its face (by whole formula units), which come from or go to its bulk. 2 of 2 independent searches ended within 0.01 J/m² of PET-MAD's lowest. r²SCAN relaxed 6 forms, and the lowest that kept both leads' crystals whole is given. The faces, their terminations and orientation, and the repeat were chosen, and not searched. Each material's atoms were kept near their own face, so deeper mixing and reaction weren't tried.", "resistance": "Landauer transmission at zero bias between two semi-infinite perfect crystals, from plane-wave PAW DFT in our DFT code, in r²SCAN, PBEsol and LAK (the meta-GGA of Lebeda, Aschebrock and Kümmel), all on one structure. The junction's potential comes from a slab of 306 atoms, with about 15 Å or more of each crystal, k-points that span 38 Å or more, a Gaussian smearing of 0.1 eV and no search for lower electronic states. Each crystal's potential comes from a bulk run of its own. The plane waves fade out smoothly around 450 eV in r²SCAN, 360 eV in PBEsol and 570 eV in LAK. The conductance per area, G, is averaged over the electrons' energies at 300 K, with the atoms at rest, and is summed over 52 inequivalent k-points in r²SCAN, on a fixed mesh of 10×10. With G₁ and G₂ the perfect crystals' ballistic conductances, the specific resistance is 1/G − (1/G₁ + 1/G₂)/2, a formula that takes the arriving electrons' directions to be randomised. 1 fΩ m² is 10⁻¹⁵ Ω m².", "adhesion": "The work of adhesion parts two materials. A bare lead is left with a perfect, pure face, for which any atoms come from or go to its bulk. Each half keeps the stack's plane lattice, and was shaken and relaxed by r²SCAN, with no search for reconstructions. The energies are single points with 20 k-points and 0.15 eV of smearing, extrapolated to none, each with a search for lower electronic states, which tries other magnetic orders in r²SCAN only. PBEsol and RPBE use r²SCAN's structures, scaled evenly to their own mean volume of the two leads."}, "checks_and_errors": {"resistance": "This method missed its lab check. On sharp joins of 27 pairs of elemental metals, the main method differed from the resistances measured in cold, mostly sputtered multilayers by a factor of 1.8 on average, with 16 too high, and several off by over threefold. A magnet counted by a quarter of the sum of its two spins' resistances. Without the 4 pairs that mix most in those samples the mean factor was 1.6. Where two pairs' measurements differ by over 75%, it ordered them rightly 83% of the time. Through a layer of h-BN it was many orders of magnitude under the one measurement, whose transferred sheet may not have been in clean contact. We found no usable measurement for a conducting liner, a residue or a compound's join. As a second code, SIESTA with TBtrans repeated 88 of our smaller junctions in PBEsol, on the same structures and by the same formula. Of those, 53 had a liner or residue, and 81 were drawn at random. It gave no result on 2 more. It hadn't finished 2 more. Our DFT code's whole resistance differed from SIESTA's by a median 1.9%, and by at most 17%.", "adhesion": "Works of adhesion missed our lab check, on 12 similar pairs, nearly all with Cu. Clean cells at 0 K differed from the measurements, most of which were made hot, by 99% of their size on average (10 too high).", "our_tests_of_these_stacks": "In 12 stacks, longer leads with refined k-points moved the resistance by under 4%, but by 9% through graphene. In eight, denser k-points moved the work by under 1%. Relaxing 4 Å more of each lead moved the work by up to 3%, and the resistance by up to 4% in six joins and by 5, 9 and 21% through three crystalline films. In 12 joins drawn at random, a search of twice the effort from another seed found a form over 0.01 J/m² lower once, by 0.02 J/m². Another orientation can change both values far more. ", "limits": "A real join is often rough, mixed or contaminated. A small repeat has no widely spaced misfit dislocations, and fixes the crystals' orientation and strain."}, "layers_in_r²SCAN": {"lower Rh": {"crystal": "fcc", "surface_cells": 15, "principal_strains_in_the_plane_percent": [1.4, -0.5], "strain_along_the_normal_percent": -0.2}, "upper Mo3Si": {"crystal": "A15", "surface_cells": 4, "principal_strains_in_the_plane_percent": [0.5, -1.4], "strain_along_the_normal_percent": 0.3, "least_angle_between_its_closest_rows_and_those_of_the_crystal_below_deg": 14}, "atoms_added_to_the_lower_and_the_upper_lead's_perfect_face": [-4, 0]}, "resistance": {"by_method": {"r²SCAN": {"specific_resistance_fOhm_m2": 1.34, "conductance_per_fOhm_m2": 0.4577, "perfect_crystal's_ballistic_conductance_per_fOhm_m2": {"lower Rh": 2.21, "upper Mo3Si": 0.804}, "percent_of_channels_reflected": {"lower Rh": 79.3, "upper Mo3Si": 43.1}, "percent_that_must_reflect_for_want_of_a_channel_at_the_same_wavevector_of_this_cell": {"lower Rh": 64.0, "upper Mo3Si": 0.0}, "change_in_the_resistance_on_every_other_k_point_percent": -2.2}, "PBEsol": {"specific_resistance_fOhm_m2": 1.32, "conductance_per_fOhm_m2": 0.4582, "perfect_crystal's_ballistic_conductance_per_fOhm_m2": {"lower Rh": 2.2, "upper Mo3Si": 0.793}, "percent_of_channels_reflected": {"lower Rh": 79.1, "upper Mo3Si": 42.2}, "percent_that_must_reflect_for_want_of_a_channel_at_the_same_wavevector_of_this_cell": {"lower Rh": 64.0, "upper Mo3Si": 0.0}, "change_in_the_resistance_on_every_other_k_point_percent": -1.2}, "LAK": {"specific_resistance_fOhm_m2": 1.35, "conductance_per_fOhm_m2": 0.4572, "perfect_crystal's_ballistic_conductance_per_fOhm_m2": {"lower Rh": 2.23, "upper Mo3Si": 0.813}, "percent_of_channels_reflected": {"lower Rh": 79.5, "upper Mo3Si": 43.8}, "percent_that_must_reflect_for_want_of_a_channel_at_the_same_wavevector_of_this_cell": {"lower Rh": 64.0, "upper Mo3Si": 0.0}, "change_in_the_resistance_on_every_other_k_point_percent": -1.6}}, "range_across_methods_as_percent_of_their_mean": 1.8, "what_it_adds_to_a_via_of_10_by_10_nm_in_r²SCAN_ohm": 13.4, "specific_resistance_if_the_join_scattered_every_electron_at_random_from_r²SCAN's_leads_fOhm_m2": 0.848}, "adhesion": {"lower Rh | upper Mo3Si": {"work_of_adhesion_J_m2": {"r²SCAN": 5.08, "PBEsol": 5.42, "RPBE": 4.35}, "work_functions_of_the_parted_faces_in_r²SCAN_eV": {"lower half": 5.12, "upper half": 4.02}}}, "with_copper_for_comparison": {"Cu(111) | Rh(111)": {"specific_resistance_fOhm_m2": {"r²SCAN": 0.422, "PBEsol": 0.427, "LAK": 0.418}, "work_of_adhesion_J_m2": {"r²SCAN": 3.27, "PBEsol": 3.48, "RPBE": 2.46}}, "Cu(111) | Mo-terminated Mo3Si(001)": {"specific_resistance_fOhm_m2": {"r²SCAN": 1.91, "PBEsol": 1.9, "LAK": 1.9}, "work_of_adhesion_J_m2": {"r²SCAN": 3.56, "PBEsol": 3.83, "RPBE": 2.85}}}, "bonds_and_charges_in_r²SCAN": {"lower Rh | upper Mo3Si": {"spacing_of_the_two_first_layers_A": 0.08, "their_ranges_of_heights_A": [0.36, 0.65], "pairs_of_the_two_materials": {"Rh-Si": {"shortest_A": 2.29, "within_3.04_A": {"per_nm2": 8.5, "mean_A": 2.58}}, "Rh-Mo": {"shortest_A": 2.48, "within_3.44_A": {"per_nm2": 62.4, "mean_A": 2.78}}}, "atoms_at_the_interface": {"lower Rh": {"Rh": {"atoms": 11, "mean_bader_charge_e": -0.45, "mean_hirshfeld_moment_muB": -0.01}}, "upper Mo3Si": {"Mo": {"atoms": 4, "mean_bader_charge_e": 0.88, "mean_hirshfeld_moment_muB": 0.02}}}}, "the leads' deeper relaxed planes": {"lower Rh": {"Rh": {"atoms": 30, "mean_bader_charge_e": -0.04, "mean_hirshfeld_moment_muB": -0.06}}, "upper Mo3Si": {"Si": {"atoms": 8, "mean_bader_charge_e": -0.39, "mean_hirshfeld_moment_muB": 0.0}, "Mo": {"atoms": 24, "mean_bader_charge_e": 0.25, "mean_hirshfeld_moment_muB": 0.0}}}, "net_bader_charge_e_per_nm2": {"lower Rh": -6.4, "upper Mo3Si": 6.4}}, "notes": ["The first layers of the lower Rh and the upper Mo3Si interlock, with mean heights under 0.5 Å apart, so that interface has one mixed layer.", "In r²SCAN, PBEsol and LAK: a crystal's potential in the slab strays from its bulk's by over 0.15 eV somewhere, so the slab may be too short.", "r²SCAN found moments of up to 0.4 μB in the stack and 0.5 μB in the lower half, counting the slab's far faces. The other methods' single points lost them, so those moments may be an artefact of r²SCAN."], "structure": {"about": "The relaxed slab. Its first 30 atoms and its next 32 are perfect crystal, which the lower and the upper lead continue.", "cell_A": [[9.7288, 0.0, 0.0], [0.1863, 9.7252, 0.0], [0.0, 0.0, 33.0]], "atoms_A": [["Rh", 8.087, 6.023, 8.689], ["Rh", 8.785, 8.617, 8.689], ["Rh", 9.297, 1.485, 8.689], ["Rh", 0.267, 4.078, 8.689], ["Rh", 0.965, 6.672, 8.689], ["Rh", 1.663, 9.265, 8.689], ["Rh", 2.175, 2.133, 8.689], ["Rh", 2.873, 4.727, 8.689], ["Rh", 3.572, 7.32, 8.689], ["Rh", 4.084, 0.188, 8.689], ["Rh", 4.782, 2.782, 8.689], ["Rh", 5.48, 5.375, 8.689], ["Rh", 6.178, 7.968, 8.689], ["Rh", 6.69, 0.837, 8.689], ["Rh", 7.389, 3.43, 8.689], ["Rh", 7.676, 7.529, 6.5], ["Rh", 8.188, 0.398, 6.5], ["Rh", 8.887, 2.991, 6.5], ["Rh", 9.585, 5.584, 6.5], ["Rh", 0.554, 8.178, 6.5], ["Rh", 1.066, 1.046, 6.5], ["Rh", 1.765, 3.639, 6.5], ["Rh", 2.463, 6.233, 6.5], ["Rh", 3.161, 8.826, 6.5], ["Rh", 3.673, 1.694, 6.5], ["Rh", 4.371, 4.288, 6.5], ["Rh", 5.07, 6.881, 6.5], ["Rh", 5.768, 9.474, 6.5], ["Rh", 6.28, 2.343, 6.5], ["Rh", 6.978, 4.936, 6.5], ["Si", 7.545, 5.967, 22.268], ["Si", 2.68, 5.967, 22.268], ["Si", 7.452, 1.105, 22.268], ["Si", 2.587, 1.105, 22.268], ["Mo", 0.273, 7.183, 22.268], ["Mo", 5.138, 7.183, 22.268], ["Mo", 0.18, 2.32, 22.268], ["Mo", 5.044, 2.32, 22.268], ["Mo", 0.223, 4.752, 22.268], ["Mo", 5.087, 4.752, 22.268], ["Mo", 0.316, 9.615, 22.268], ["Mo", 5.181, 9.615, 22.268], ["Mo", 7.498, 3.536, 23.492], ["Mo", 2.634, 3.536, 23.492], ["Mo", 7.591, 8.399, 23.492], ["Mo", 2.727, 8.399, 23.492], ["Si", 0.202, 3.536, 24.716], ["Si", 5.066, 3.536, 24.716], ["Si", 0.295, 8.399, 24.716], ["Si", 5.159, 8.399, 24.716], ["Mo", 6.328, 5.969, 24.716], ["Mo", 1.464, 5.969, 24.716], ["Mo", 6.235, 1.106, 24.716], ["Mo", 1.371, 1.106, 24.716], ["Mo", 8.761, 5.966, 24.716], ["Mo", 3.897, 5.966, 24.716], ["Mo", 8.668, 1.103, 24.716], ["Mo", 3.804, 1.103, 24.716], ["Mo", 7.498, 3.536, 25.94], ["Mo", 2.634, 3.536, 25.94], ["Mo", 7.591, 8.399, 25.94], ["Mo", 2.727, 8.399, 25.94], ["Rh", 0.252, 3.957, 15.109], ["Rh", 2.146, 2.219, 15.464], ["Rh", 5.563, 5.494, 15.224], ["Rh", 3.532, 7.365, 15.445], ["Rh", 3.996, 0.286, 15.243], ["Rh", 6.662, 0.892, 15.341], ["Rh", 8.196, 6.0, 15.274], ["Rh", 1.004, 6.593, 15.214], ["Rh", 9.285, 1.413, 15.235], ["Rh", 8.713, 8.619, 15.412], ["Rh", 8.876, 2.98, 13.011], ["Rh", 9.614, 5.585, 12.997], ["Rh", 0.58, 8.191, 13.128], ["Rh", 1.105, 1.032, 13.138], ["Rh", 1.807, 3.653, 13.063], ["Rh", 2.524, 6.236, 13.079], ["Rh", 3.189, 8.847, 13.073], ["Rh", 3.712, 1.735, 13.035], ["Rh", 4.396, 4.367, 13.034], ["Rh", 5.099, 6.943, 13.078], ["Rh", 5.781, 9.487, 13.106], ["Rh", 6.322, 2.38, 13.085], ["Rh", 7.031, 4.928, 13.076], ["Rh", 7.708, 7.533, 13.085], ["Rh", 8.179, 0.408, 13.047], ["Rh", 8.502, 4.516, 10.843], ["Rh", 9.2, 7.094, 10.823], ["Rh", 9.894, 9.697, 10.882], ["Rh", 0.666, 2.567, 10.819], ["Rh", 1.392, 5.163, 10.849], ["Rh", 2.06, 7.778, 10.85], ["Rh", 2.579, 0.632, 10.869], ["Rh", 3.292, 3.228, 10.846], ["Rh", 3.979, 5.814, 10.825], ["Rh", 4.682, 8.408, 10.842], ["Rh", 5.182, 1.29, 10.839], ["Rh", 5.916, 3.864, 10.843], ["Rh", 6.583, 6.466, 10.863], ["Rh", 7.278, 9.049, 10.854], ["Rh", 7.797, 1.907, 10.856], ["Mo", 7.383, 3.523, 15.838], ["Mo", 2.889, 4.706, 15.186], ["Mo", 6.243, 8.012, 15.185], ["Mo", 1.697, 9.204, 15.246], ["Si", 7.447, 5.961, 17.45], ["Si", 2.613, 6.042, 17.39], ["Si", 7.54, 1.128, 17.445], ["Si", 2.646, 1.017, 17.415], ["Mo", 0.2, 7.287, 17.493], ["Mo", 5.12, 7.113, 17.537], ["Mo", 0.201, 2.422, 17.475], ["Mo", 5.09, 2.223, 17.504], ["Mo", 0.179, 4.863, 17.461], ["Mo", 5.027, 4.653, 17.504], ["Mo", 0.343, 9.703, 17.54], ["Mo", 5.245, 9.522, 17.535], ["Mo", 7.485, 3.538, 18.476], ["Mo", 2.621, 3.548, 18.381], ["Mo", 7.603, 8.405, 18.435], ["Mo", 2.712, 8.394, 18.448], ["Si", 0.207, 3.561, 19.834], ["Si", 5.053, 3.511, 19.858], ["Si", 0.297, 8.411, 19.872], ["Si", 5.161, 8.382, 19.877], ["Mo", 6.313, 5.94, 19.872], ["Mo", 1.451, 5.976, 19.831], ["Mo", 6.259, 1.106, 19.86], ["Mo", 1.39, 1.131, 19.853], ["Mo", 8.738, 5.963, 19.842], ["Mo", 3.874, 5.938, 19.835], ["Mo", 8.682, 1.141, 19.863], ["Mo", 3.815, 1.096, 19.833], ["Mo", 7.496, 3.537, 20.988], ["Mo", 2.63, 3.539, 20.934], ["Mo", 7.595, 8.403, 20.954], ["Mo", 2.728, 8.399, 20.957], ["Rh", 4.798, 2.898, 15.138]]}, "run_times": ["r²SCAN relaxation of a bulk crystal, in our DFT code (1 atoms): 4 s on 8 vCPUs (AMD EPYC).", "r²SCAN relaxation of a bulk crystal, in our DFT code (8 atoms): 6 s on 16 vCPUs (AMD EPYC).", "r²SCAN relaxation of the bulk crystals on their common plane lattice, in our DFT code (8 atoms): 76 s on 16 vCPUs (Intel Xeon 6975P-C).", "search for the stack's forms with the learned potentials PET-MAD-XS and PET-MAD, 2 runs (139 atoms): 1,913 to 1,943 s each on 16 vCPUs (Intel Xeon).", "r²SCAN relaxation of the stack, in our DFT code, 5 runs (138 to 139 atoms): 545 to 1,909 s each on 16 vCPUs (AMD EPYC, Intel Xeon).", "r²SCAN single point of a strained bulk crystal, in our DFT code (1 atoms): 56 s on 16 vCPUs (AMD EPYC).", "r²SCAN relaxation of the stack, in our DFT code (140 atoms): 34 s on one H100.", "r²SCAN single point, in our DFT code (139 atoms): 4,531 s on 32 vCPUs (AMD EPYC 9755).", "r²SCAN relaxation of one of the parted halves, in our DFT code, 3 runs (68 to 75 atoms): 130 to 334 s each on 16 vCPUs (Intel Xeon).", "r²SCAN single point, in our DFT code, 2 runs (68 to 75 atoms): 2,402 to 2,439 s each on 16 vCPUs (AMD EPYC, Intel Xeon).", "r²SCAN single point, in our DFT code, in which at least one calculation stopped for want of memory (75 atoms): 453 s on 16 vCPUs (AMD EPYC).", "r²SCAN single point, in our DFT code (75 atoms): 66 s on one H100.", "PBEsol relaxation of a bulk crystal, in our DFT code (1 atoms): 9 s on 8 vCPUs (AMD EPYC).", "PBEsol relaxation of a bulk crystal, in our DFT code (8 atoms): 8 s on 16 vCPUs (AMD EPYC).", "PBEsol single point, in our DFT code, 2 runs (68 to 75 atoms): 790 to 906 s each on 16 vCPUs (AMD EPYC 9755, Intel Xeon).", "RPBE relaxation of a bulk crystal, in our DFT code (1 atoms): 6 s on 8 vCPUs (AMD EPYC).", "RPBE relaxation of a bulk crystal, in our DFT code (8 atoms): 9 s on 16 vCPUs (AMD EPYC).", "RPBE single point, in our DFT code, 2 runs (68 to 75 atoms): 530 to 836 s each on 16 vCPUs (AMD EPYC, AMD EPYC 9755).", "PBEsol single point, in our DFT code (139 atoms): 53 s on one H100.", "RPBE single point, in our DFT code (139 atoms): 44 s on one H100.", "PBEsol single point of a strained bulk crystal, in our DFT code (1 atoms): 70 s on 16 vCPUs (Intel Xeon).", "RPBE single point of a strained bulk crystal, in our DFT code (1 atoms): 104 s on 16 vCPUs (Intel Xeon).", "r²SCAN transmission in our DFT code (306 atoms): 206 s on one H100.", "PBEsol transmission in our DFT code (306 atoms): 184 s on one H100.", "LAK transmission in our DFT code (306 atoms): 293 s on one H100."]}